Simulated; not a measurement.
{"formula": "BaPd2As2", "space_group": "P4/mmm", "property": "shifts of the vibrations at Γ with pressure", "method": {"name": "harmonic modes at Γ, from force constants by perturbation theory in r²SCAN, in cells with 2% less and more volume, with the shape and atoms relaxed", "program": "The DFT code, with our own scripts for the modes and their slopes", "known_error": "In our only test on a metal, Sb, the slope was nearly twice the measured one, while in 14 insulators without moments, half of 62 measured slopes, all under 10 cm⁻¹ per GPa, were met within 0.4."}, "notes": ["A Grüneisen parameter is −d ln ν/d ln V, and a slope is that times the frequency over the bulk modulus, both at zero pressure and 0 K.", "In our tests, two codes' Grüneisen parameters differed by up to 0.15 for lines above 170 cm⁻¹, and mostly by up to 0.4 for those from 90 to 150, and none under 90 was compared. For a line near 90 cm⁻¹ that pressure softens fast, they were −5.9 and −4.4.", "In our tests on 20 non-magnetic metals in r²SCAN, 1.5 times the k-points along each axis changed the highest line's Grüneisen parameter by 3% or less in 18, and by 10 and 14% in the other two.", "The k-points can move a metal's low modes far: in our tests a denser mesh raised one by half in one metal, and made a large imaginary one real in another."], "caution": "Some of these results are doubtful; see the notes after them.", "values": {"highest_mode_slope_cm-1_per_GPa": 3.9, "highest_mode_gruneisen_parameter": 1.06, "least_gruneisen_parameter_of_modes_from_50_cm-1": null, "modes": [{"frequency_cm-1": 74, "symmetry": "Eu", "allowed_in": "infrared", "gruneisen_parameter": 2.5, "slope_cm-1_per_GPa": 3.1, "kinetic_energy_and_motion": "Pd 82%, As 16%"}, {"frequency_cm-1": 80, "symmetry": "A2u", "allowed_in": "infrared", "gruneisen_parameter": 3.5, "slope_cm-1_per_GPa": 4.7, "kinetic_energy_and_motion": "Ba 70%, As 23%"}, {"frequency_cm-1": 85, "symmetry": "B2u", "allowed_in": "neither Raman nor infrared", "gruneisen_parameter": 1.1, "slope_cm-1_per_GPa": 1.6, "kinetic_energy_and_motion": "Pd 100%"}, {"frequency_cm-1": 87, "symmetry": "Eu", "allowed_in": "infrared", "gruneisen_parameter": 3.1, "slope_cm-1_per_GPa": 4.5, "kinetic_energy_and_motion": "Ba 70%, Pd 18%"}, {"frequency_cm-1": 127, "symmetry": "A2u", "allowed_in": "infrared", "gruneisen_parameter": 1.5, "slope_cm-1_per_GPa": 3.3, "kinetic_energy_and_motion": "Pd 50%, As 47%; stretches Pd–As"}, {"frequency_cm-1": 153, "symmetry": "Eg", "allowed_in": "Raman", "gruneisen_parameter": 1.1, "slope_cm-1_per_GPa": 2.9, "kinetic_energy_and_motion": "As 100%; stretches Pd–As"}, {"frequency_cm-1": 207, "symmetry": "A1g", "allowed_in": "Raman", "gruneisen_parameter": null, "slope_cm-1_per_GPa": null, "kinetic_energy_and_motion": "As 100%; stretches As–As and Pd–As"}, {"frequency_cm-1": 216, "symmetry": "Eu", "allowed_in": "infrared", "gruneisen_parameter": 1.06, "slope_cm-1_per_GPa": 3.9, "kinetic_energy_and_motion": "Pd 58%, As 42%; stretches Pd–As"}], "bulk_modulus_GPa": 59, "percent_change_of_axes_for_1_percent_of_volume": {"a": 0.24, "c": 0.51}}, "structure": {"cell": {"a": 4.376, "c": 5.822}, "sites": [["Ba", "1a", 0, 0, 0], ["Pd", "2e", 0, 0.5, 0.5], ["As", "2h", 0.5, 0.5, 0.2729]], "relaxed_in": "r²SCAN", "starting_structure": "a calculated one from the Materials Project"}, "ground_state": {"method": "r²SCAN", "program": "dft", "energy_above_hull_meV_per_atom": 0, "magnetic_order": "none"}, "notes_on_the_results": {"notes": ["The line at 207 cm⁻¹ moves too unevenly on the two sides to have a single slope. Squeezing and stretching give Grüneisen parameters of −2.69 and −1.23. Any other figure for such a line is the mean of the two sides', and counts as no value.", "If it's really a metal, free electrons largely hide the infrared lines.", "A separate calculation of its harmonic spectrum, by frozen waves, found no imaginary mode at its own wavevectors."]}, "run_times": {"this_property": ["r²SCAN relaxation in a fixed cell, 5 runs (5 atoms, 768 k-points): from 17 s (2 steps) to 24 s (3 steps) on 4 vCPUs (AMD EPYC), summing to 99 s.", "r²SCAN DFPT Γ-point phonons with their ground state, 3 runs (5 atoms, 768 k-points): 3.1 to 3.8 min each on 16 vCPUs (AMD EPYC), summing to 10 min.", "Together these used 2.8 vCPU-hours."]}}